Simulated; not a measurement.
{"formula": "MnTaV2O8", "space_group": "Cmmm", "property": "surface energy and work function", "of": {"face": "(1 1 0)", "terminations": ["2 O, with 2 V at 0.88 Å beneath it as cut", "2 O, with MnTa at 0.93 Å beneath it as cut"]}, "method": {"name": "r²SCAN on a slab", "program": "dft", "known_error": "In our r²SCAN tests on four faces of Fe and Ni, work functions were 0.25 to 1.0 eV too low, and Fe's mean surface energy matched measurement; other magnets' are untested."}, "notes": ["The slab was started in the crystal's magnetic order, and no other was tried at the face.", "The surface stress is rough: in our test on one face of a metal, it went from 0.8 to 1.9 N/m with the mesh and the thickness.", "The moments are sizes, for each element's outermost atoms, however deep those lie. Each is within a sphere whose radius is about 0.4 of its atom's shortest bond, so a change in that bond at the face changes the value by that alone.", "The cut breaks 7.3 V–O (1.89 Å), 3.6 Mn–O (1.95 Å) and 3.6 Ta–O (1.95 Å) bonds per nm², for the two new faces together.", "The slab's two sides differ, so its energy and stress are their means, and any pair of numbers is in the order of the terminations.", "In r²SCAN+U (U = 1.7 eV on Mn and 1 eV on V) the crystal has a gap of 0.41 eV. Here it's relaxed and cut without the U, which our slabs keep only for closed shells, or for magnets with a clear gap. The slab's d or f electrons may still have settled in other orbitals than the crystal's, which isn't checked directly.", "The slab's atoms weren't shaken in DFT, so any distortion that orders the orbitals at the face may have been missed. In our tests with a U on six faces whose ions have a choice of orbitals, shaking lowered two surface energies, by 12 and 23%.", "The slab is bare and stoichiometric. A learned potential (PET-OMat) chose its cut and starting positions, from which r²SCAN relaxed it, with its middle held. A reconstruction may have been missed, and no other thickness was tried.", "The values leave out spin–orbit coupling.", "The remaining notes are on the crystal's structure and ground state.", "r²SCAN can choose the wrong magnetic order, or give one to a crystal that really has none."], "caution": "The crystal's structure or ground state is in some doubt; see the notes after the results.", "structure": {"cell": {"a": 6.416, "b": 6.389, "c": 6.057}, "sites": [["Mn", "2a", 0, 0, 0], ["Ta", "2d", 0, 0, 0.5], ["V", "4l", 0, 0.5, 0.243], ["O", "4i", 0, 0.3055, 0], ["O", "4j", 0, 0.3058, 0.5], ["O", "8o", 0.2062, 0, 0.2559]], "relaxed_in": "r²SCAN", "starting_structure": "a calculated one from the Alexandria database", "slab": {"atoms": 72, "thickness_A": 13.6, "surface_cell": {"a": 6.06, "b": 9.05, "gamma": 90.0}}}, "values": {"mean_surface_energy_J_per_m2": 1.07, "work_function_eV": [5.75, 6.28], "mean_tensile_surface_stress_averaged_over_directions_N_per_m": 1.3, "outer_atoms_move_out_from_slab_middle_A": [{"O": 0.1}, {"O": 0.08}], "moment_within_spheres_of_topmost_atoms_μB": [{"V": {"least": 0.14, "greatest": 0.87}, "Mn": 3.42}, {"V": 0.87, "Mn": 3.27}], "their_moment_within_spheres_in_the_crystal_μB": [{"V": 0.9, "Mn": 3.3}, {"V": 0.9, "Mn": 3.3}]}, "ground_state": {"method": "r²SCAN", "program": "dft", "energy_above_hull_meV_per_atom": 37, "magnetic_order": "ferromagnetic"}, "notes_on_the_results": {"notes": ["Relaxing doubles the face's cell.", "The remaining notes are on the crystal's structure and ground state.", "Without a U, the gap in r²SCAN of a compound with moments on an open d shell can be several times too narrow."]}, "run_times": {"this_property": ["The learned potential PET-OMat, first guess at the structure, which DFT may not use (12 atoms): 7 s on 4 vCPUs (AMD EPYC).", "The learned potential PET-OMat, screening and relaxations of candidate slabs, 3 runs (at most 96 atoms): from 72 s (1 face) to 6.5 min (13 faces) on 16 vCPUs, summing to 10 min.", "r²SCAN relaxation in a fixed cell, 3 runs (spin-polarised, cell with vacuum): from 2.2 min (48 atoms, 36 k-points, 8 steps) to 23 min (96 atoms, 18 k-points, 15 steps) on 16 vCPUs, summing to 30 min.", "r²SCAN single point, 6 runs (spin-polarised): from 31 s (24 atoms, 810 k-points) to 14 min (96 atoms, 45 k-points, cell with vacuum) on 16 vCPUs, summing to 22 min.", "Together these used 17 vCPU-hours.", "These runs were for 3 cuts of its faces together."]}}